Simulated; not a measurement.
{"formula": "Ca2VWO6", "space_group": "P2_1/c", "property": "effective masses", "method": {"name": "r²SCAN+U without spin–orbit coupling or phonons, as the bare bands' conductivity masses, averaged over each edge's carriers at 300 K", "program": "The DFT code and BoltzTraP2 26.3.1"}, "notes": ["A carrier's mass is the harmonic mean over directions.", "The distance to the next band is the least at one k-point, among the states within 0.1 eV of the edge.", "Spin–orbit coupling on its heavy atoms can change the masses markedly.", "The moments are held in their order, which a real crystal may have lost at 300 K. Another order, even of nearly the same energy, can halve or double a heavy mass.", "These masses can depend strongly on the U, and with the same U two codes differed by a quarter in one of our tests. Real carriers in such a crystal may hop as small polarons, which are left out.", "Coordinates of k are in the reciprocal axes of the conventional cell.", "The remaining notes are on the crystal's structure and ground state.", "In our tests on oxides, the gap in r²SCAN with a U missed measured ones by 0.5 eV on average, and was about as often too wide as too narrow.", "r²SCAN+U can choose the wrong magnetic order, or give one to a crystal that really has none."], "caution": "Some of these results are doubtful; see the notes after them.", "values": {"electron_mass_mₑ": 1.3, "electron_masses_by_direction_mₑ": {"along b": 0.79, "along a": 0.97, "normal to the ab plane": 28}, "electron_density_of_states_mass_mₑ": 3.0, "effective_density_of_conduction_states_at_300_K_per_cm3": 1.3e+20, "conduction_bottom_at": "zone-boundary point k = (0.5, 0, 0)", "distance_to_the_next_conduction_band_of_its_spin_eV": 0.15, "hole_mass_mₑ": 5.4, "hole_masses_by_direction_mₑ": {"along b": 3.4, "at 2° from a": 6.2, "at 2° from the normal to the ab plane": 9.6}, "hole_density_of_states_mass_mₑ": 7.0, "effective_density_of_valence_states_at_300_K_per_cm3": 4.7e+20, "valence_top_at": "zone-boundary point k = (0.5, 0.5, 0)", "distance_to_the_next_valence_band_of_its_spin_eV": 0.01}, "structure": {"cell": {"a": 5.411, "b": 5.575, "c": 9.422, "beta": 124.83}, "sites": [["Ca", "4e", 0.2368, 0.0518, 0.7482], ["V", "2a", 0, 0, 0], ["W", "2d", 0.5, 0, 0.5], ["O", "4e", 0.1685, 0.1943, 0.4571], ["O", "4e", 0.2606, 0.7151, 0.4518], ["O", "4e", 0.3469, 0.0274, 0.259]], "relaxed_in": "r²SCAN+U (U = 1 eV on V and 3 eV on W)", "starting_structure": "a calculated one from the Materials Project"}, "ground_state": {"method": "r²SCAN+U", "program": "dft", "energy_above_hull_meV_per_atom": 2, "magnetic_order": "antiferromagnetic"}, "notes_on_the_results": {"notes": ["HSE06 puts the conduction bottom at Γ, so the electrons' masses may differ from these.", "HSE06 puts the valence top at zone-boundary point k = (0.5, 0, 0), so the holes' masses may differ from these.", "The remaining notes are on the crystal's structure and ground state.", "The lowest calculated mixture of competing phases rests on the fitted energy of W, with which that metal's compounds are usually off by 0.1 eV for each of its atoms, and seldom by over 0.3. Alloys and other metal-rich compounds of W are left out in r²SCAN+U, and one of them might lower the mixture."], "on_the_method": {"known_error": "We have no test on magnets or on bands as narrow as its holes', whose masses depend strongly on the functional and the U, and whose real carriers often hop as small polarons."}}, "run_times": {"this_property": ["r²SCAN+U single point with band energies, 5 runs (20 atoms, 168 k-points, spin-polarised): from 44 s (bands at 122 k-points) to 68 s (bands at 299 k-points) on 16 vCPUs (AMD EPYC), summing to 4.9 min.", "BoltzTraP2, band interpolation and Boltzmann transport (20 atoms, 16 bands, 649 irreducible k-points): 14 s on 4 vCPUs (AMD EPYC).", "Together these used 80 vCPU-minutes."]}}